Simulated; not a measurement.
{"formula": "LiBO2", "space_group": "P2_1/c", "property": "a structure, formation energy and energy above competing phases from up to four learned potentials", "method": {"name": "a look by learned potentials, starting from the crystal as relaxed in r²SCAN", "program": "UPET 0.3.1; MACE 0.3.16; ASE 3.30", "run_in": "the learned potential PET-MAD", "as_run": ["Learned potentials relaxed the crystal again, with its symmetry kept, so the structure and all values here come from their relaxations and not from DFT's. They give no moments and no gap. This is PET-MAD's structure."], "in_general": "Up to four learned potentials, and not DFT, relax the crystal, its elements and its likeliest competing phases: PET-MAD 1.6 and PET-OMATPES, which learned r²SCAN, and PET-OMat and MACE-MPA-0, which learned PBE. The first that suits it gives the values. None has dispersion or tells magnetic orders apart. For nine in ten dense, nonmagnetic crystals, volume was within 1% of r²SCAN's, and energy above competing phases within 25 meV per atom. ASE relaxes each structure, and our own scripts compare their energies. A gas is taken as a solid, with a fixed correction to r²SCAN's gas in the potentials that learned that functional."}, "notes": ["potential | learned from | space group | volume (Å³ per atom) | formation energy (eV per atom) | height above the lowest mixture (meV per atom) | height above the formula's lowest other listed structure (meV per atom)", "Fixed settings of the potentials' relaxations of a crystal and its competing phases, unless a run says otherwise: BFGS moves the atoms and the cell together, in steps of up to 0.15 Å, until the forces are under 0.003 eV/Å or ten energies in a row lie within 0.04 meV per atom. It stops after 300 steps, or fewer in a cell of over 20 atoms, and has then settled only if its energy moved by under 2 meV per atom in the last fifth of those steps."], "values": {"volume_in_a_learned_potential_at_its_own_relaxed_structure_in_Å³_per_atom": 9.19, "formation_energy_in_a_learned_potential_at_its_own_relaxed_structures_in_eV_per_atom": -2.56, "energy_above_competing_phases_in_a_learned_potential_at_its_own_relaxed_structures_in_meV_per_atom": 13}, "structure": {"cell": {"a": 5.819, "b": 4.354, "c": 6.412, "beta": 114.88}, "sites": [["Li", "4e", 0.0654, 0.2123, 0.1546], ["B", "4e", 0.3751, 0.6756, 0.2271], ["O", "4e", 0.144, 0.724, 0.6819], ["O", "4e", 0.415, 0.1441, 0.7411]], "relaxed_in": "r²SCAN", "starting_structure": "a measured one from the Crystallography Open Database"}, "notes_on_the_results": {"notes": ["Learned potentials relaxed the crystal again, with its symmetry kept, so the structure and all values here come from their relaxations and not from DFT's. They give no moments and no gap. This is PET-MAD's structure.", "Relaxed LiBO₂: space group P2_1/c, 16 atoms in the primitive cell, 9.19 Å³ per atom, 2.25 g/cm³", "{\"group\": \"P2_1/c\", \"cell\": {\"a\": 5.812, \"b\": 4.349, \"c\": 6.407, \"beta\": 114.79}, \"sites\": [[\"Li\", \"4e\", 0.0647, 0.2102, 0.1547], [\"B\", \"4e\", 0.3749, 0.6733, 0.2268], [\"O\", \"4e\", 0.1439, 0.7252, 0.6814], [\"O\", \"4e\", 0.4149, 0.1466, 0.7416]]}", "Neighbours: Li has 5 O (4 at 1.93 to 1.98 and 1 at 2.49 Å). B has 3 O (1 at 1.32, 1 at 1.39 and 1 at 1.41 Å). O1 has 1 B at 1.32 Å and 4 Li (3 at 1.93 to 1.98 and 1 at 2.49 Å). O2 has 2 B at 1.39 and 1.41 Å (133° apart) and 1 Li at 1.97 Å. The shortest Li–Li distance is 2.57 Å and Li–B 2.61 Å.", "PET-MAD | r²SCAN | P2_1/c | 9.19 | −2.560 | −11 | 13", "PET-OMATPES | r²SCAN | P2_1/c | 9.04 | −2.554 | −12 | 24", "PET-OMat | PBE | P2_1/c | 9.75 | −2.395 | −9 | 5", "MACE-MPA-0 | PBE | P2_1/c | 10.09 | −2.352 | −11 | −10", "Each potential's energies are on its own scale. It relaxed the elements too, and the listed phases that were likeliest to compete: 5 compounds of other formulas and one other structure of this formula. In PET-MAD the energy above these competing phases is 13 meV per atom, which is the height above the lowest other listed structure.", "In PET-MAD and PET-OMATPES, the lowest mixture is 59% Li₆B₄O₉ (from the Materials Project, space group P2_1/c) and 41% Li₂B₄O₇ (from the Materials Project, space group I4_1cd), by atoms. In PET-OMat and MACE-MPA-0, it is 63% Li₆B₄O₉ (from the Materials Project, space group Pnma, relaxed from P2_1/c) and 37% Li₃B₇O₁₂ (from the Materials Project, space group P-1), by atoms. In each potential, the formula's lowest other listed structure is LiBO₂ (from the Materials Project, space group I-42d).", "Relaxing the crystal took 14 steps in PET-MAD, 34 steps in PET-OMATPES (from PET-MAD's result), 40 steps in PET-OMat and 44 steps in MACE-MPA-0."]}, "run_times": {"this_calculation": ["The learned potentials MACE-MPA-0, PET-MAD, PET-OMat and PET-OMATPES, relaxation in each, 12 runs: from 20 s (1 atom) to 4.2 min (76 atoms) on 4 vCPUs, summing to 14 min."]}}